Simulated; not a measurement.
{"series": "In through monolayer 1H-WSe₂ with no defect, under biaxial tension", "what_changes": "the strain", "about": "These values are gathered from the members' own records, and the series may have further members that aren't given here. A pair of members is compared in the methods that have both. The methods disagree on it if two put it in opposite orders, each by more than any stated margin, and it's otherwise too close to tell if one is within that margin. Signs are counted likewise. A percentage is null where the mean size is within the margin. Agreement between methods doesn't show that they're right.", "quantities": [{"quantity": "the barrier for one neutral atom to pass through, from where it lands on the upper face (0 where it falls into the opening; a low one can hide a deep trap, as it leaves out the energy to get away), in eV", "methods_and_checks": ["Plane-wave PAW DFT in our DFT code, on a neutral, free-standing sheet. r²SCAN+rVV10 (in TaS₂ and NbS₂, rev-vdW-DF2) relaxed the minima and paths, which the learned potential PET-MAD-S 1.6 proposed, and the other functionals are single points at its structures. The barriers are unchecked, as we found no measured one for a metal's passage through a known opening. Against related measurements, mostly on supported sheets or bulk crystals, r²SCAN+rVV10 missed two of our marks. Taking a top under the free atom's energy plus 0.3 eV as passable, it gave 4 of 5 reported outcomes (3 of them inferred with DFT's help), but not the only one that was blocked, Au at bilayer silica. For K on graphene it gave a binding 46% (0.46 eV) stronger, and a height just over 7% lower, than those on graphite, against marks of 25% and 7%. It met our marks on 6 bond lengths in graphene's holes (1.2% off on average; 4 are EXAFS fits of N-doped carbon powders) and on adatoms' sites and magnetism (5 of 6 right, but not Co's site). The search can miss a lower path or minimum. A second one, with other random starts and twice the effort, moved 5 of 58 random cases' barriers by over 0.1 eV: one down by 0.4 eV (53%), and four up by 8 to 14%. Another learned potential led DFT to a barrier over 0.1 eV lower in 2 of 27 (by 4 to 5%), and to such a deeper minimum in 1 of 28 (by 7% of its binding). Cells about twice as large moved 10 barriers by 0.05 eV on average (1.5% of their mean, but 45% of the smallest), and their binding energies by up to 7%, though the cases that depend most on the k-mesh weren't among them. In 4 cases VASP, on the same structures, differed by up to 0.02 eV in the barrier (at most 8%) and up to 0.13 eV in the binding energy (29% of that one)."], "members": [{"member": "0%", "r²SCAN+rVV10": 5.38, "HSE06+rVV10": 5.21, "rev-vdW-DF2": 5.52, "RPBE": 5.81}, {"member": "2%", "r²SCAN+rVV10": 4.45, "HSE06+rVV10": 4.26, "rev-vdW-DF2": 4.6, "RPBE": 4.85}, {"member": "4%", "r²SCAN+rVV10": 3.69, "HSE06+rVV10": 3.46, "rev-vdW-DF2": 3.86, "RPBE": 4.09}, {"member": "6%", "r²SCAN+rVV10": 2.8, "HSE06+rVV10": 2.38, "rev-vdW-DF2": 3.02, "RPBE": 3.29}], "agreement": {"margin": 0.1, "all methods": {"on_each_member's_sign": {"agree": 4, "disagree": 0}, "on_each_pair's_order": {"agree": 6, "disagree": 0}}, "HSE06+rVV10 against r²SCAN+rVV10": {"on_each_member's_sign": {"agree": 4, "disagree": 0}, "on_each_pair's_order": {"agree": 6, "disagree": 0}, "mean_difference": -0.253, "mean_absolute_difference_as_percent_of_the_mean_size": 6.2, "mean_absolute_difference_in_changes_between_members_as_percent_of_their_mean_size": 9.3}, "rev-vdW-DF2 against r²SCAN+rVV10": {"on_each_member's_sign": {"agree": 4, "disagree": 0}, "on_each_pair's_order": {"agree": 6, "disagree": 0}, "mean_difference": 0.17, "mean_absolute_difference_as_percent_of_the_mean_size": 4.2, "mean_absolute_difference_in_changes_between_members_as_percent_of_their_mean_size": 3.1}, "RPBE against r²SCAN+rVV10": {"on_each_member's_sign": {"agree": 4, "disagree": 0}, "on_each_pair's_order": {"agree": 6, "disagree": 0}, "mean_difference": 0.43, "mean_absolute_difference_as_percent_of_the_mean_size": 10.5, "mean_absolute_difference_in_changes_between_members_as_percent_of_their_mean_size": 3.5}}}, {"quantity": "the atom's binding energy in the deepest minimum that was found at the opening with the sheet's atoms in their places, from the free atom (positive where it binds), in eV", "methods_and_checks": ["Plane-wave PAW DFT in our DFT code, on a neutral, free-standing sheet. r²SCAN+rVV10 (in TaS₂ and NbS₂, rev-vdW-DF2) relaxed the minima and paths, which the learned potential PET-MAD-S 1.6 proposed, and the other functionals are single points at its structures. The barriers are unchecked, as we found no measured one for a metal's passage through a known opening. Against related measurements, mostly on supported sheets or bulk crystals, r²SCAN+rVV10 missed two of our marks. Taking a top under the free atom's energy plus 0.3 eV as passable, it gave 4 of 5 reported outcomes (3 of them inferred with DFT's help), but not the only one that was blocked, Au at bilayer silica. For K on graphene it gave a binding 46% (0.46 eV) stronger, and a height just over 7% lower, than those on graphite, against marks of 25% and 7%. It met our marks on 6 bond lengths in graphene's holes (1.2% off on average; 4 are EXAFS fits of N-doped carbon powders) and on adatoms' sites and magnetism (5 of 6 right, but not Co's site). The search can miss a lower path or minimum. A second one, with other random starts and twice the effort, moved 5 of 58 random cases' barriers by over 0.1 eV: one down by 0.4 eV (53%), and four up by 8 to 14%. Another learned potential led DFT to a barrier over 0.1 eV lower in 2 of 27 (by 4 to 5%), and to such a deeper minimum in 1 of 28 (by 7% of its binding). Cells about twice as large moved 10 barriers by 0.05 eV on average (1.5% of their mean, but 45% of the smallest), and their binding energies by up to 7%, though the cases that depend most on the k-mesh weren't among them. In 4 cases VASP, on the same structures, differed by up to 0.02 eV in the barrier (at most 8%) and up to 0.13 eV in the binding energy (29% of that one)."], "members": [{"member": "0%", "r²SCAN+rVV10": 0.91, "HSE06+rVV10": 0.92, "rev-vdW-DF2": 0.93, "RPBE": 0.39}, {"member": "2%", "r²SCAN+rVV10": 1.09, "HSE06+rVV10": 1.16, "rev-vdW-DF2": 0.95, "RPBE": 0.33}, {"member": "4%", "r²SCAN+rVV10": 1.4, "HSE06+rVV10": 1.5, "rev-vdW-DF2": 1.25, "RPBE": 0.64}, {"member": "6%", "r²SCAN+rVV10": 1.68, "HSE06+rVV10": 1.81, "rev-vdW-DF2": 1.52, "RPBE": 0.92}], "agreement": {"margin": 0.1, "all methods": {"on_each_member's_sign": {"agree": 4, "disagree": 0}, "on_each_pair's_order": {"agree": 5, "disagree": 0, "too_close_to_tell": 1}}, "HSE06+rVV10 against r²SCAN+rVV10": {"on_each_member's_sign": {"agree": 4, "disagree": 0}, "on_each_pair's_order": {"agree": 6, "disagree": 0}, "mean_difference": 0.0775, "mean_absolute_difference_as_percent_of_the_mean_size": 6.1, "mean_absolute_difference_in_changes_between_members_as_percent_of_their_mean_size": 14.9}, "rev-vdW-DF2 against r²SCAN+rVV10": {"on_each_member's_sign": {"agree": 4, "disagree": 0}, "on_each_pair's_order": {"agree": 5, "disagree": 0, "too_close_to_tell": 1}, "mean_difference": -0.107, "mean_absolute_difference_as_percent_of_the_mean_size": 9.3, "mean_absolute_difference_in_changes_between_members_as_percent_of_their_mean_size": 21.0}, "RPBE against r²SCAN+rVV10": {"on_each_member's_sign": {"agree": 4, "disagree": 0}, "on_each_pair's_order": {"agree": 5, "disagree": 0, "too_close_to_tell": 1}, "mean_difference": -0.7, "mean_absolute_difference_as_percent_of_the_mean_size": 55.1, "mean_absolute_difference_in_changes_between_members_as_percent_of_their_mean_size": 27.5}}}]}